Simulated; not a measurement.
{"formula": "Ti5Mo3", "space_group": "Pmm2", "property": "optical response and colour of a metal", "method": {"name": "r²SCAN", "program": "dft", "known_error": "In our tests on 21 metals, its reflectance near 633 nm missed the measured one by 4 percentage points in the median, but by 19 to 28 in copper, TiN and AuAl₂, and in an earlier test by 38 in VN."}, "notes": ["The spectrum is that of independent particles, without local fields or spin–orbit coupling. The free electrons' damping isn't calculated, but taken as 0.1 eV. The transitions between bands are smeared by 0.1 eV, and their lifetimes, which would smooth peaks and dips, are left out.", "A reflectance is a flat surface's at normal incidence, and the colour is that of its mirror reflection in daylight. They and ε are means over polarisations. The film is free-standing and has that mean ε, and the sunlight is AM1.5G. The sphere is far smaller than the wavelength, and a value for a range is a mean over photon energy.", "The lowest plasmon is taken as the first energy at which ε₁ rises through zero with an ε₂ under 2, or under 5 if that zero is sharp. The strongest peak of energy loss can lie far higher. Over 8 eV ε₁ often grazes zero, so the plasmon can be many eV wide, and another zero could have counted. Its energy hasn't been tested against measurement."], "values": {"unscreened_plasma_energy_of_free_electrons_eV": 4.47, "least_unscreened_plasma_energy_over_polarisations_eV": 3.44, "polarisation_of_plasmon_and_onset": "along a", "lowest_plasmon_eV": 11.22, "interband_onset_eV": null, "reflectance_percent": {"450 nm": 53, "550 nm": 56, "633 nm": 58, "650 nm": 58}, "permittivity_at_633_nm": {"ε1": -1.0, "ε2": 25}, "interband_ε2": {"0.5 eV": 117, "0.75 eV": 65, "1 eV": 40, "1.25 eV": 30, "1.5 eV": 28, "2 eV": 25, "3 eV": 17, "5 eV": 12}, "plasmonic_quality_−ε1/ε2_at_633_nm": 0.04, "colour_CIELAB": {"L*": 80, "a*": 0, "b*": 3, "C*": 3}, "sunlight_absorbed_by_an_opaque_piece_percent": 37, "daylight_through_a_10_nm_film_percent": 19, "width_of_hyperbolic_range_eV": 0.0, "absorption_of_a_small_sphere_in_water_um2_per_um3": {"400 to 700 nm": 12, "700 to 1350 nm": 4.5}, "mean_interband_ε2_from_800_to_2500_nm": 50}, "structure": {"cell": {"a": 3.176, "b": 6.358, "c": 6.476}, "sites": [["Ti", "1a", 0, 0, 0], ["Ti", "1a", 0, 0, 0.4574], ["Ti", "1b", 0, 0.5, 0.001], ["Ti", "2h", 0.5, 0.2653, 0.7213], ["Mo", "1b", 0, 0.5, 0.4736], ["Mo", "2h", 0.5, 0.2532, 0.2384]], "relaxed_in": "r²SCAN", "starting_structure": "a calculated one from the Alexandria database"}, "ground_state": {"method": "r²SCAN", "program": "dft", "energy_above_hull_meV_per_atom": 60, "magnetic_order": "none"}, "notes_on_the_results": {"notes": ["The free electrons' plasma energy is 4.47 eV (5.2 along a, 4.6 along b and 3.4 along c). The plasmon is given for light polarised along a, where the crystal conducts best. That polarisation's ε₁ first rises through zero at 2.90 eV, but with an ε₂ of 18 that is too damped to count as a plasmon. The lowest zero that is sharp, or has little loss, is the plasmon at 11.22 eV.", "Up to 8 eV, the mean ε₂ of the transitions between bands has local peaks of 23 at 3.9 eV and 5.0 at 7.1 eV. For light polarised along a, the ε₂ of the transitions between bands is already over 1 at 0.3 eV, the lowest energy that is looked at, so no onset is given. A clear window, in which it stays under 1 just above the plasmon, is looked for only where the plasmon lies under 5 eV.", "At 633 nm, by axis, ε is −2.0 + 24i along a, −1.2 + 23i along b and 0.19 + 28i along c.", "The absorption of a small sphere of it in water has no strong, clear peak between 0.5 and 5 eV, but rises to 35 μm² per μm³ by 5 eV. The sphere's plasmon needs ε₁ near −3.5 and a small ε₂.", "From 2.15 eV to 2.58 eV, ε₁ is negative for one polarisation and positive for another, and that is the widest of several such stretches. But to count as hyperbolic it has to be larger in size than ε₂ in both, and no such range is 0.05 eV wide. Within that stretch it comes nearest at 2.32 eV, where ε is −0.57 + 21i along a, 1.2 + 22i along b and −2.8 + 22i along c."]}, "run_times": {"this_property": ["r²SCAN single point with independent-particle optics (8 atoms, 450 k-points, 80 empty bands): 18 min on 4 vCPUs (AMD EPYC)."]}}